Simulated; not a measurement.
{"formula": "TaPd6Sb", "space_group": "P4/mmm", "property": "relaxed structure and formation energy", "method": {"name": "r²SCAN", "program": "dft", "known_error": "On alloys and other crystals with few anions or none in our tests, it missed measured formation enthalpies by 0.05 eV per atom and volumes by 1.5% on average. Its competing phases and elements may have used any of our builds. Put on one zero, their energies agreed within 0.13 meV per atom in nine of ten, but about one magnetic run in fifty ended in another state."}, "notes": ["A learned potential took the relaxation's first steps, and DFT finished it. No distortion of lower symmetry was looked for, except any that an order of spins or orbitals brings, so the crystal may be unstable against one.", "The values with spin–orbit coupling rest on a further run, with no atom moved. All the others leave it out.", "The hull is built from a list of measured and predicted phases of these elements, in the same method. Most of those were relaxed by a learned potential and then loosely by DFT, which in a few left the potential's cell as it was.", "In our tests the cohesive energies of 22 transition metals missed by 0.4 eV per atom on average, and a compound carries its elements' errors in proportion.", "The states at the Fermi level are averaged over about 0.1 eV.", "A label such as Pd1 counts that element's sites, in the structure's order.", "The formation energy is relative to bcc Ta, fcc Pd (ferromagnetic in r²SCAN, unlike the real metal; the moments lower that metal by about 10 meV per Pd atom) and rhombohedral Sb.", "Our list of phases has no other structure of this formula, so none was compared."], "values": {"formation_energy_eV_per_atom": -0.414, "energy_above_hull_meV_per_atom": 43, "cohesive_energy_eV_per_atom": 4.8, "band_gap_eV": 0.0, "states_at_fermi_level_per_eV_per_atom": 0.62, "unenhanced_sommerfeld_coefficient_mJ_per_K2_per_mol_of_atoms": 1.45, "density_g_per_cm3": 12.36, "volume_Å3_per_atom": 15.8, "magnetic_order": "none", "formation_energy_with_spin_orbit_eV_per_atom": -0.412, "band_gap_with_spin_orbit_eV": 0.0, "states_at_fermi_level_with_spin_orbit_per_eV_per_atom": 0.62, "dimensions_of_bonding": 3, "is_polar": false, "nearest_neighbours_Å": {"Pd–Pd": 2.74, "Ta–Pd": 2.74, "Pd–Sb": 2.81}, "neighbours": {"Ta": "12 Pd (8 at 2.74 and 4 at 2.81 Å) [cuboctahedron]", "Pd1": "8 Pd at 2.74 Å and 4 Ta at 2.81 Å [cuboctahedron]", "Pd2": "4 Sb at 2.81 Å and 8 Pd at 2.91 Å [cuboctahedron]", "Pd3": "2 Ta at 2.74 Å, 8 Pd (2 at 2.74, 4 at 2.81 and 2 at 2.91 Å) and 2 Sb at 2.91 Å [cuboctahedron]", "Sb": "12 Pd (4 at 2.81 and 8 at 2.91 Å) [cuboctahedron]"}, "shortest_distances_of_other_pairs_Å": {"Ta–Ta": 3.97, "Sb–Sb": 3.97}, "lowest_mixture_of_other_formulas": [{"formula": "Pd8Sb3", "space_group": "R-3c", "share_of_atoms": 0.458, "formation_energy_eV_per_atom": -0.45, "structure_is_from": "the Materials Project"}, {"formula": "TaPd3", "space_group": "I4/mmm", "share_of_atoms": 0.417, "formation_energy_eV_per_atom": -0.481, "structure_is_from": "the Materials Project"}, {"formula": "TaPd5", "space_group": "Cmmm", "share_of_atoms": 0.125, "formation_energy_eV_per_atom": -0.4, "structure_is_from": "Alexandria"}], "energy_above_that_mixture_meV_per_atom": 43}, "structure": {"cell": {"a": 3.967, "c": 8.032}, "sites": [["Ta", "1a", 0, 0, 0], ["Pd", "1c", 0.5, 0.5, 0], ["Pd", "1d", 0.5, 0.5, 0.5], ["Pd", "4i", 0, 0.5, 0.2349], ["Sb", "1b", 0, 0, 0.5]], "relaxed_in": "r²SCAN", "before_relaxation": {"source": "a calculated one from the Alexandria database", "space_group": "P4/mmm", "cell": {"a": 4.003, "c": 8.097}, "sites": [["Ta", "1a", 0, 0, 0], ["Pd", "1c", 0.5, 0.5, 0], ["Pd", "1d", 0.5, 0.5, 0.5], ["Pd", "4i", 0, 0.5, 0.2354], ["Sb", "1b", 0, 0, 0.5]]}}, "notes_on_the_results": {"notes": ["No lower state came from starting with parallel or opposed spins."]}, "run_times": {"relaxation_and_ground_state": ["The learned potential PET-MAD, first guess at the structure, which DFT may not use (8 atoms): 10 s on 4 vCPUs (AMD EPYC).", "r²SCAN single point, 10 runs: from 12 s (8 atoms, 294 k-points, light settings) to 41 s (16 atoms, 150 k-points, spin-polarised, light settings) on 4 vCPUs (Intel Xeon), summing to 3.7 min.", "r²SCAN single point, 2 runs (16 atoms, spin-polarised, light settings): 13 s (196 k-points) and 14 s (150 k-points) on 16 vCPUs (Intel Xeon).", "r²SCAN relaxation (8 atoms, 294 k-points, 6 steps): 29 s on 4 vCPUs (Intel Xeon).", "r²SCAN single point with band energies (8 atoms, 384 k-points, bands at 164 k-points): 29 s on 4 vCPUs (Intel Xeon).", "r²SCAN single point with density of states (8 atoms, 144 k-points, 1,152-point k-mesh for the density of states): 38 s on 4 vCPUs (Intel Xeon).", "r²SCAN+SOC single point with density of states (8 atoms, 144 k-points, 1,152-point k-mesh for the density of states): 25 s on 16 vCPUs (Intel Xeon).", "Together these used 36 vCPU-minutes."]}}